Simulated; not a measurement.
{"formula": "K3SnIrCl8", "space_group": "Pmn2_1", "property": "spin–orbit splittings at the band edges", "method": {"name": "r²SCAN with spin–orbit coupling", "program": "dft", "known_error": "In our tests on 11 semiconductors with no atom heavier than tellurium, r²SCAN's split-off energies were typically 5% under the measured ones (in Carrier and Wei, arXiv:cond-mat/0403409), while its gaps are usually too narrow, and its spin splittings have had only one test against measurement (Sakano et al., arXiv:1205.3005)."}, "notes": ["The bands, and so the gap, were made self-consistent with spin–orbit coupling, with no atom moved.", "Coordinates of k are in the reciprocal axes of the conventional cell.", "The remaining notes are on the crystal's structure and ground state.", "In our tests on compounds of Rh, Ir, Pd, Pt or Au with oxygen or a halogen, the gap in r²SCAN+rVV10 was typically 30 to 50% narrower than HSE06's, which may itself be too wide.", "With spin–orbit coupling a gap in r²SCAN+rVV10 is usually too narrow, so it needn't be nearer the real one than the gap without."], "values": {"r²SCAN_gap_without_the_coupling_eV": 2.01, "r²SCAN_gap_with_the_coupling_eV": 1.86, "valence_top_at": "near k = (0, 0.17, 0)", "conduction_bottom_at": "near k = (0, 0.46, 0)", "valence_spin_splitting_meV": 4, "valence_spin_splitting_coefficient_α_eV_Å": 0.06, "conduction_spin_splitting_meV": 6, "conduction_spin_splitting_coefficient_α_eV_Å": 0.1}, "structure": {"cell": {"a": 9.325, "b": 9.516, "c": 7.742}, "sites": [["K", "2a", 0, 0.1374, 0], ["K", "4b", 0.2401, 0.6247, 0.0766], ["Sn", "2a", 0, 0.9096, 0.4858], ["Ir", "2a", 0, 0.6919, 0.6665], ["Cl", "2a", 0, 0.1528, 0.5735], ["Cl", "2a", 0, 0.4709, 0.8307], ["Cl", "2a", 0, 0.5635, 0.4018], ["Cl", "2a", 0, 0.8158, 0.9288], ["Cl", "4b", 0.1946, 0.9352, 0.2868], ["Cl", "4b", 0.2539, 0.6889, 0.672]], "relaxed_in": "r²SCAN+rVV10", "starting_structure": "a calculated one from the Materials Project"}, "ground_state": {"method": "r²SCAN+rVV10", "program": "dft", "energy_above_hull_meV_per_atom": 45, "magnetic_order": "none"}, "notes_on_the_results": {"notes": ["Without the coupling, the valence edge at the zone-boundary point k = (0, 0.5, 0) has three levels within 409 meV. With it, the second pair of levels there lies 133 meV lower than the first, and the third 566 meV lower. The closest fit to one threefold level has a split-off energy of 320 meV. That doesn't count as a value, since levels so far apart may be unrelated, and fit by chance.", "Without the coupling, the conduction edge isn't a threefold level that lies clear of the other bands, so it gets no split-off energy.", "Spins at the valence edge: the band's two branches lie 3.7 meV apart. The edge lies 0.110 Å⁻¹ from Γ, where time reversal makes them meet, and 1.2 meV higher than the band there. Near Γ they part by 2αk, with a linear coefficient α of 0.06 eV Å along [1 0 0], under 0.05 along [0 1 0], and next to nothing at right angles to both. The spins keep mostly to one axis, along [1 0 0]. Their component along it makes up 92% of their squared length, with each direction of k weighted by its splitting squared. But the spin–orbit field that splits the branches keeps less to one axis than the spins do, since they follow it more fully along some axes than along others. The field's share, which is the largest α² over the sum of α² along α's three principal axes, is 87%, and counts as the overall share. Rashba's pattern makes up 78% of the spins' squared length, with the same weights.", "Spins at the conduction edge: the band's two branches lie 5.5 meV apart. The edge lies 0.028 Å⁻¹ from the zone-boundary point k = (0, 0.5, 0), where time reversal makes them meet, and 1.2 meV lower than the band there. Near that point they part by 2αk, with a linear coefficient α of 0.10 eV Å along [0 1 0] and next to nothing across it. The spins keep mostly to one axis, along [1 0 0]. Their component along it makes up 99% of their squared length, with each direction of k weighted by its splitting squared. Rashba's pattern makes up 39% of the spins' squared length, with the same weights."]}, "run_times": {"this_property": ["r²SCAN single point (26 atoms, 3×3×3 k-mesh): 21 s on 4 vCPUs (AMD EPYC).", "r²SCAN single point (26 atoms, 54 k-points): 19 s on 16 vCPUs (AMD EPYC).", "r²SCAN single point with band energies, 2 runs (26 atoms, 3×3×3 k-mesh): 18 s (bands at 13 k-points) and 30 s (bands at 43 k-points) on 16 vCPUs (AMD EPYC).", "r²SCAN+SOC single point with band energies (26 atoms, 3×3×3 k-mesh, with a search for the band edges over many further k-points): 3.0 min on 16 vCPUs (AMD EPYC).", "Together these used 67 vCPU-minutes."]}}